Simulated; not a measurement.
{"formula": "ThS2", "space_group": "Pnma", "property": "relaxed structure and ground state", "method": {"name": "r²SCAN+D4", "program": "dft", "in_general": "The crystal is relaxed with density functional theory in a plane-wave PAW code, using r²SCAN+D4, with spin. That is r²SCAN, a meta-GGA functional, with the D4 correction for dispersion forces. DFT starts from a learned potential's guess (PET-MAD or PET-OMat) where that lies near the starting structure, and from the starting structure too where the guess goes far. A few collinear magnetic orders are tried wherever a moment survives, and the relaxation keeps the starting symmetry unless such an order lowers it. All this is at 0 K, for perfectly ordered crystals, without zero-point energy, spin–orbit coupling or a Hubbard U. D4 adds an attraction between pairs of atoms, whose strength goes by their elements, their numbers of neighbours and their estimated charges, and a term for triples. For many elements the pairs' strength can change abruptly with the number of neighbours, which put steps of up to 40 meV per atom in the energies of their measured crystals as we scaled the cells. Such steps turned up with Be, Na, Mg, K, Ca, Cr, Mn, Fe, Co, Ni, Rb, Sr, Tc, Ru, Pd, In, Sn, Cs, Ba, Eu, Re, Os, Tl and Pb, though seldom with some of them. Smaller ones, of up to about 7 meV per atom, also turned up with some of the other elements, most often Mo and W."}, "notes": ["Thorium has no stable isotope, so this crystal is radioactive."], "structure": {"cell": {"a": 7.265, "b": 4.291, "c": 8.622}, "sites": [["Th", "4c", 0.2497, 0.25, 0.1173], ["S", "4c", 0.3604, 0.25, 0.4292], ["S", "4c", 0.4721, 0.25, 0.8347]], "relaxed_in": "r²SCAN+D4", "starting_structure": "a measured one from the Crystallography Open Database", "before_relaxation": {"space_group": "Pnma", "cell": {"a": 7.267, "b": 4.273, "c": 8.615}, "sites": [["Th", "4c", 0.2474, 0.25, 0.1198], ["S", "4c", 0.3597, 0.25, 0.4302], ["S", "4c", 0.4703, 0.25, 0.8338]]}}, "values": {"volume_Å3_per_atom": 22.4, "density_g_per_cm3": 7.32, "formation_energy_eV_per_atom": -2.337, "band_gap_eV": 1.37, "least_direct_gap_eV": 1.37, "magnetic_order": "none"}, "measured": ["Measured at an unlisted temperature: a = 7.267 Å, b = 4.273 Å and c = 8.615 Å (Zeitschrift für Naturforschung A 39, 778, 1984; COD 7222862). The relaxed volume is 0.5% larger. In the measured cell, the relaxed fractional coordinates put every atom within 0.03 Å of its measured place."], "notes_on_the_results": {"notes": ["Relaxed ThS₂: space group Pnma, 12 atoms in the primitive cell, 22.40 Å³ per atom, 7.32 g/cm³", "Neighbours: Th has 9 S at 2.81 to 3.27 Å. S1 has 4 Th (3 at 2.81 and 1 at 2.86 Å). S2 has 5 Th (1 at 2.92, 2 at 2.98 and 2 at 3.27 Å).", "Formation energy: −2.337 eV per atom, from fcc Th (space group Fm-3m) and orthorhombic S₈ (space group Fddd).", "Magnetism: no moments survive from a start with parallel spins.", "Band gap (r²SCAN+D4): 1.37 eV, direct, at Γ."]}, "run_times": {"this_calculation": ["r²SCAN+D4 single point, 2 runs (12 atoms): 11 s (32 k-points, spin-polarised) and 11 s (144 k-points) on 4 vCPUs (AMD EPYC).", "r²SCAN+D4 relaxation (12 atoms, 32 k-points, 5 steps): 11 s on 4 vCPUs (AMD EPYC).", "r²SCAN+D4 single point with band energies (12 atoms, 32 k-points, bands at 69 k-points): 8 s on 16 vCPUs (AMD EPYC).", "r²SCAN+D4 single point with band energies (12 atoms, 32 k-points, bands at 14 k-points): 7 s on 4 vCPUs (AMD EPYC).", "Together these used 4.8 vCPU-minutes."]}}